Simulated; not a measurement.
{"formula": "ScMgZn4", "space_group": "P6/mmm", "property": "relaxed structure and formation energy", "method": {"name": "r²SCAN", "program": "dft", "known_error": "On alloys and other crystals with few anions or none in our tests, it missed measured formation enthalpies by 0.05 eV per atom and volumes by 1.5% on average. Its competing phases and elements may have used one too. Put on one zero, their energies agreed within 0.13 meV per atom in nine of ten, but about one magnetic run in fifty ended in another state."}, "notes": ["A learned potential took the relaxation's first steps, and DFT finished it. No distortion of lower symmetry was looked for, except any that an order of spins or orbitals brings, so the crystal may be unstable against one.", "The hull is built from a list of measured and predicted phases of these elements, in the same method. Most of those were relaxed by a learned potential and then loosely by DFT, which in a few left the potential's cell as it was.", "In our tests the cohesive energies of 22 transition metals missed by 0.4 eV per atom on average, and a compound carries its elements' errors in proportion.", "The states at the Fermi level are averaged over about 0.1 eV.", "The formation energy is relative to hcp Sc (ferromagnetic in r²SCAN, unlike the real metal; the moments lower that metal by about 40 meV per Sc atom), hcp Mg and hcp Zn.", "Our list of phases has no other structure of this formula, so none was compared."], "values": {"formation_energy_eV_per_atom": -0.295, "energy_above_hull_meV_per_atom": 0, "cohesive_energy_eV_per_atom": 2.23, "band_gap_eV": 0.0, "states_at_fermi_level_per_eV_per_atom": 0.47, "unenhanced_sommerfeld_coefficient_mJ_per_K2_per_mol_of_atoms": 1.1, "density_g_per_cm3": 5.45, "volume_Å3_per_atom": 16.79, "magnetic_order": "none", "dimensions_of_bonding": 3, "is_polar": false, "nearest_neighbours_Å": {"Zn–Zn": 2.51, "Sc–Zn": 2.91, "Mg–Zn": 2.98}, "neighbours": {"Sc": "12 Zn at 2.91 Å and 2 Mg at 3.09 Å", "Mg": "12 Zn at 2.98 Å and 2 Sc at 3.09 Å", "Zn": "5 Zn (3 at 2.51, 1 at 2.94 and 1 at 3.23 Å), 3 Sc at 2.91 Å and 3 Mg at 2.98 Å"}, "lowest_mixture_of_other_formulas": [{"formula": "ScMg3Zn8", "space_group": "P3m1", "share_of_atoms": 0.5, "formation_energy_eV_per_atom": -0.232, "structure_is_from": "the Materials Project"}, {"formula": "ScZn3", "space_group": "Pnma", "share_of_atoms": 0.333, "formation_energy_eV_per_atom": -0.359, "structure_is_by_analogy": true}, {"formula": "ScMgZn2", "space_group": "Fm-3m", "share_of_atoms": 0.167, "formation_energy_eV_per_atom": -0.33, "structure_is_from": "the Materials Project"}], "energy_above_that_mixture_meV_per_atom": -4}, "structure": {"cell": {"a": 4.34, "c": 6.174}, "sites": [["Sc", "1a", 0, 0, 0], ["Mg", "1b", 0, 0, 0.5], ["Zn", "4h", "1/3", "2/3", 0.2382]], "relaxed_in": "r²SCAN", "before_relaxation": {"source": "a guess, made by putting other elements into another crystal's structure, and relaxing or resizing it with learned potentials", "space_group": "P6/mmm", "cell": {"a": 4.33, "c": 6.155}, "sites": [["Sc", "1a", 0, 0, 0], ["Mg", "1b", 0, 0, 0.5], ["Zn", "4h", "1/3", "2/3", 0.2473]]}}, "notes_on_the_results": {"notes": ["The relaxed crystal is itself among the listed phases, one built by analogy with a form of PrMgZn₄.", "No lower state came from starting with parallel or opposed spins."]}, "run_times": {"relaxation_and_ground_state": ["The learned potential PET-MAD, first guess at the structure, which DFT may not use (6 atoms): 11 s on 4 vCPUs (Intel Xeon).", "r²SCAN single point, 9 runs: from 6 s (6 atoms, 384 k-points, light settings) to 16 s (12 atoms, 192 k-points, spin-polarised, light settings) on 4 vCPUs (AMD EPYC), summing to 85 s.", "r²SCAN single point (12 atoms, 256 k-points, spin-polarised, light settings): 12 s on 16 vCPUs (AMD EPYC).", "r²SCAN relaxation (6 atoms, 486 k-points, 7 steps): 13 s on 4 vCPUs (AMD EPYC).", "r²SCAN single point with band energies (6 atoms, 567 k-points, bands at 182 k-points): 15 s on 4 vCPUs (AMD EPYC).", "Together these used 11 vCPU-minutes."]}}